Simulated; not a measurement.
{"property": "adsorption energy", "adsorbate": "EtOH", "adsorbate_name": "ethanol", "adsorbate_formula": "C2H6O", "surface": "bare anatase TiO₂(101)", "series": ["Adsorption of water and the alcohols, ROH, on bare anatase TiO₂(101), changing the group R", "Adsorption of ethyl compounds, EtX, on bare anatase TiO₂(101), changing the head group X", "Adsorption of EtOH on bare oxides, changing the oxide", "Adsorption of EtOH on bare TiO₂ and SrTiO₃, changing the form and face"], "definition": "The energy of the slab with one adsorbate, less those of the relaxed clean slab and the free adsorbate, so that a negative one means binding. It has no zero-point, thermal or spin–orbit term.", "method": "Plane-wave PAW DFT, with a dipole correction and Gaussian smearing of 0.01 eV, extrapolated to none. r²SCAN+rVV10 relaxed the slabs at a cutoff of 570 eV with the Γ point. rev-vdW-DF2, RPBE-D3, HSE06-D3 and ωB97M-V are self-consistent single points on those structures, at 510 eV (570 for ωB97M-V). D3 is the dftd3 library's, with zero damping for RPBE and Becke–Johnson damping for HSE06. The free adsorbate is in a box, at Γ, relaxed from a conformer that the learned potential OrbMol chose. The DFT code's cutoffs are the middle of a smooth edge, and its single points have its search for lower electronic states. The slab's runs have no spin, and that with the adsorbate was tested for a magnetic state.", "slab": "The slab was cut from the bulk crystal, with 4 corrugated layers, of which the lowest is held. Its back is bare and relaxed. Its cell has 96 O and 48 Ti, and one adsorbate on one side, which is 0.86 per nm².", "search": "The learned potential PET-MAD with D3 proposed poses from 80 starts and 48 further moves. DFT took a few steps in 10 trials, and went on to relax 4. The search was for the whole molecule, and didn't look for its reactions, whose products may lie much lower. Starts were put in contact, so a barrier may lie between the gas and a structure here.", "known_errors": "Against 25 measured energies of small molecules on bare MgO, TiO₂ and ZnO, r²SCAN+rVV10 passed our check. It missed them by 0.12 eV on average (20% of their mean), always binding too strongly, and changes between like cases by 0.08 eV (23%). The other methods' errors in the energies were 9% in rev-vdW-DF2, 17% in RPBE-D3, 24% in HSE06-D3 and 19% in ωB97M-V. In 76 adsorptions of molecules on silicon and, less often, its oxide and nitride, mostly weak ones, the mean differences from our values corrected to CCSD(T) were 8% (0.05 eV) for r²SCAN+rVV10, 10% for rev-vdW-DF2, 12% for ωB97M-V, 15% for RPBE-D3 and 17% for HSE06-D3. In 70 random cases, two searches that were at least as thorough as this one differed by over 0.05 eV in five (by up to 1.2 eV, or about 50%), and in a sixth only one of them found a minimum with the molecule whole. So a lower structure is missed in a few per cent or more. In 25 cases, 1.3 to 2 times the area moved the energy by 0.02 eV on average (1%), and 0.19 at most. In 27 cases on nine crystalline faces, a slab half as thick again moved it by 0.01 eV on average (1%) and 0.08 at most, but on rutile TiO₂(110) the thickness moved it by up to 0.3 eV (12%).", "adsorption_energy_eV": {"r²SCAN+rVV10": -1.23, "rev-vdW-DF2": -1.06, "RPBE-D3": -1.02, "HSE06-D3": -1.18, "ωB97M-V": -1.23}, "agreement": "The 5 functionals agree on the sign. They span 0.21 eV, or 17% of r²SCAN+rVV10's value.", "log10_of_the_desorption_rate_per_s": {"about": "Only an estimate, which takes the binding energy for the barrier. Its prefactor of 1e16 per second is assumed, and could be off by two or three powers of ten. Each 0.1 eV of error in the energy is about another, and r²SCAN+rVV10 mostly binds too strongly, so the true rate is probably higher, and may lie outside the range. A reaction may come first.", "150 °C": {"r²SCAN+rVV10": 1, "range_over_the_functionals": [1, 4]}, "300 °C": {"r²SCAN+rVV10": 5, "range_over_the_functionals": [5, 7]}}, "in_r²SCAN+rVV10": {"geometry": {"about": "A bond here is a distance within 0.4 Å of the sum of two covalent radii, or 0.3 Å with H.", "binding": "Its O is bonded to 1 Ti of the surface.", "bonds_to_the_surface": {"adsorbate O (which had bonds to 1 C and 1 H) to surface Ti (which had bonds to 5 O)": {"ang": [2.21], "bond_index_ICOBI": [0.28]}}, "height_of_its_lowest_O_over_the_outermost_O_ang": 1.22, "its_most_changed_bonds_free_and_adsorbed_ang": {"C–O": [[1.426, 1.454]], "O–H": [[0.96, 0.971]]}, "angles_free_and_adsorbed_deg": {"at its bonded O": [[108.3], [109.1]]}, "largest_move_in_the_slab_but_for_H_ang": {"Ti": 0.16}, "shortest_distance_to_its_periodic_images_ang": 7.74}, "parts_of_the_energy_eV": {"straining_the_slab": 0.22, "straining_the_adsorbate": 0.03, "joining_the_two_in_those_shapes": -1.48}, "rVV10's_term_within_the_whole_eV": -0.25, "bader_charges_e": {"net_on_the_adsorbate's_atoms": 0.06, "at_its_closest_bonds_before_and_after": {"adsorbate O (which had bonds to 1 C and 1 H)": [-1.11, -1.16], "surface Ti (which had bonds to 5 O)": [2.29, 2.34]}}, "dipole_of_the_free_adsorbate_debye": 1.54, "shift_of_the_vacuum_level_on_adsorption_eV": -0.64, "structure": {"about": "In Å, from the slab's nearest atom, with z along the outward normal.", "cell_ang": [[11.325, 0.0, 0.0], [0.0, 10.247, 0.0], [0.0, 0.0, 34.0]], "adsorbate": ["C -1.39 0.21 3.35", "C -0.95 -1.17 2.93", "O 0.11 -1.05 1.94", "H -1.81 0.77 2.52", "H -0.55 0.78 3.75", "H -2.15 0.13 4.13", "H -0.54 -1.73 3.77", "H -1.77 -1.74 2.49", "H 0.51 -1.92 1.80"], "nearest_atoms_of_the_slab": ["Ti 0.00 0.00 0.00", "O 1.81 -3.46 0.69", "O -1.86 -3.48 0.69", "O 0.00 -1.92 -0.77", "O -0.01 1.65 0.77", "O 1.91 -0.49 0.02", "O -1.91 -0.49 0.05", "O -3.77 1.61 0.72", "Ti 1.88 -2.31 -0.77", "Ti -1.88 -2.31 -0.75", "Ti -3.79 0.01 -0.17", "O -3.78 -1.94 -0.73"]}}, "orbital_levels_from_the_vacuum_eV": {"about": "A thin slab's edges differ from a thick crystal's, and may be those of either face. An empty level within 1.2 eV of the vacuum is left out.", "r²SCAN+rVV10": {"clean_slab_over_the_whole_zone": {"highest_filled": -7.73, "lowest_empty": -4.96}, "free_adsorbate": {"highest_filled": -6.51}, "clean_slab_on_the_mesh": {"highest_filled": -7.85, "lowest_empty": -4.96}, "with_the_adsorbate_on_the_mesh": {"highest_filled": -7.2, "lowest_empty": -4.32, "shares_of_those_on_the_adsorbate": [0.02, 0.0]}}, "HSE06": {"clean_slab_over_the_whole_zone": {"highest_filled": -8.46, "lowest_empty": -4.55}, "free_adsorbate": {"highest_filled": -7.46}, "clean_slab_on_the_mesh": {"highest_filled": -8.58, "lowest_empty": -4.55}, "with_the_adsorbate_on_the_mesh": {"highest_filled": -7.93, "lowest_empty": -3.92, "shares_of_those_on_the_adsorbate": [0.01, 0.0]}}}, "runs_below": "They are those on the slab with its adsorbate, and any that ran out of memory. The references' had like inputs, and are left out with their warnings. The first steps were stopped after six on purpose, which the DFT code can call a failure.", "run_times": ["search for poses with the learned potential PET-MAD-S 1.6.0 and D3 (153 atoms): 1,875 s on 16 vCPUs (AMD EPYC).", "r²SCAN+rVV10 first steps from several poses in the DFT code, 3 runs (153 atoms): 251 to 545 s each on 8 vCPUs (AMD EPYC).", "r²SCAN+rVV10 relaxation, 4 runs (153 atoms): 103 to 255 s each on 8 vCPUs (AMD EPYC).", "run in the DFT code that needed more memory, 2 runs: 230 to 257 s each on 8 vCPUs (AMD EPYC).", "r²SCAN+rVV10 single point, 2 runs (153 atoms): 148 to 226 s each on 16 vCPUs (AMD EPYC).", "rev-vdW-DF2 and RPBE single points (153 atoms): 56 s on 8 vCPUs (AMD EPYC).", "HSE06 single point (153 atoms): 17 s on one H200.", "ωB97M-V single point (153 atoms): 30 s on one H200."]}